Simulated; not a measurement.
{"formula": "ScHf5Fe6", "space_group": "Immm", "property": "plasma frequency and Fermi velocity", "method": {"name": "r²SCAN", "program": "The DFT code and BoltzTraP2 26.3.1", "known_error": "In our tests on 28 metals, its plasma frequencies missed the measured ones by 13% in the median and were mostly too high, most of all in the magnets Fe and FeSn, at 1.7 and 2.6 times the measured."}, "notes": ["BoltzTraP2 interpolated the bands from 454 irreducible k-points. The sums over the Fermi surface are at 300 K, without spin–orbit coupling. The plasma frequency is Drude's, unscreened. All electrons are taken to have one mean free path λ, which isn't calculated. Correlations that make electrons heavier are left out.", "The remaining notes are on the crystal's structure and ground state.", "r²SCAN puts the magnetic metals Cr, Fe and Co too low in energy beside many of their compounds, so one that has been made can seem unstable, most of all where that element is among its competing phases."], "structure": {"cell": {"a": 4.408, "b": 6.235, "c": 13.224}, "sites": [["Sc", "2a", 0, 0, 0], ["Hf", "2d", 0.5, 0, 0.5], ["Hf", "4i", 0, 0, 0.3331], ["Hf", "4j", 0.5, 0, 0.1647], ["Fe", "4h", 0, 0.2457, 0.5], ["Fe", "8l", 0, 0.2522, 0.1683]], "relaxed_in": "r²SCAN", "starting_structure": "a calculated one from the Alexandria database"}, "values": {"plasma_frequency_eV": 3.97, "rms_fermi_velocity_1e5_m_per_s": 6.96, "resistivity_times_mean_free_path_1e-16_ohm_m2": 21.9, "lowest_plasma_frequency_eV": 3.78, "highest_plasma_frequency_eV": 4.07, "resistivity_times_mean_free_path_along_best_axis_1e-16_ohm_m2": 20.6, "resistivity_times_mean_free_path_along_worst_axis_1e-16_ohm_m2": 24.6}, "ground_state": {"method": "r²SCAN", "program": "dft", "energy_above_hull_meV_per_atom": 95, "magnetic_order": "none"}, "notes_on_the_results": {"notes": ["The plasma frequency is 4.07 eV along a, 4.05 along b and 3.78 along c, with a root mean square of 3.97. On their own k-mesh, these sums have 0.19 states per eV and atom at the Fermi level.", "The resistivity times λ is 20.6 × 10⁻¹⁶ Ω m² along b, 20.8 along a and 24.6 along c, with a harmonic mean of 21.9."]}, "run_times": {"this_property": ["r²SCAN single point with band energies, 5 runs (12 atoms, 243 k-points): from 10 s (bands at 77 k-points) to 31 s (bands at 320 k-points) on 16 vCPUs, summing to 1.7 min.", "BoltzTraP2, band interpolation and Boltzmann transport, 3 runs (12 atoms): from 4 s (5 bands, 77 irreducible k-points) to 6 s (6 bands, 454 irreducible k-points) on 4 vCPUs (AMD EPYC), summing to 15 s.", "Together these used 28 vCPU-minutes."]}}